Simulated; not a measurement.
{"defect": "O in place of N", "passivant": "H", "place": "3.6 Å into the Al₀.₂₅Ga₀.₇₅N from interface 1, the Ga face, (0001), of Al₀.₂₅Ga₀.₇₅N under Al₂O₃", "stack": "Al₂O₃ on Al₀.₂₅Ga₀.₇₅N(0001)", "series": ["H beside an impurity on one N site of Al₀.₂₅Ga₀.₇₅N (at N92) in a stack of Al₂O₃ on Al₀.₂₅Ga₀.₇₅N(0001), by the impurity"], "model": "The clean cell has 285 atoms and is 11.5 × 11.5 Å in the plane. It repeats 13 Å of Al₀.₂₅Ga₀.₇₅N and 11 Å of amorphous Al₂O₃, with no vacuum. The cell is a periodic stack of 13 Å of Al₀.₂₅Ga₀.₇₅N(0001), at GaN's r²SCAN lattice in the plane, and 11 Å of amorphous Al₂O₃, of about 3.2 g/cm³. The alloy's Al atoms lie at random, while its band edges are those of an ordered crystal. The channel's two faces have 12 N–Al, 10 Ga–O, 4 Al–O, 3 N–H and 1 Ga–H bonds. The film has just enough oxygen to close every shell. The learned potentials NEP89 and PET-MAD melted the film and cooled it over about 110 ps, with restraints that kept the faces' chosen bonds, the layers and a small dipole, and hindered its crystallising. It was chosen from several such quenches for a clean gap and a weak field in the channel, in r²SCAN, as Al₂O₃ on GaN(0001), whose elements were then changed. r²SCAN made and undid 24 defects in it, to let it settle, and relaxed its atoms and its period. A real interface has many local structures, and this is only one model. The disorder of so small a cell leaves a built-in field of about 0.6 V/nm in the film, in HSE06, which shifts its levels with depth. The Al₂O₃ has partly ordered, following the crystal, with its O in five planes, so it is no true glass, though its band edges are taken as the glass's.", "method": "Plane-wave PAW DFT in our DFT code, with waves that fade out about a cutoff of 510 eV and end at 561, the one k-point (¼, ¼, ¼) and 0.01 eV of Gaussian smearing. The meta-GGA r²SCAN and the screened hybrid HSE06 each relaxed all the atoms, at a fixed lattice. The learned potential PET-MAD, which knows no charge, relaxed 52 starts of the bare defect and 88 with the passivant, and proposed their forms. Rough neutral single points, and then the relaxed states' orbitals, suggested which charges could be stable with the Fermi level between about -0.3 and 4.0 eV on HSE06's scale below. No charge past ±4 was tried, nor past ±2 in a cell that differs from the clean one only by an O atom or an added H. r²SCAN relaxed the likeliest forms, and any that were built by rule, with the charge +3, +1 or 0 when bare and +2, +1 or 0 with the passivant. In each charge that the bare defect or the passivated one held, it also relaxed any new form among the lowest two that another learned potential found from those forms and 32 or more distortions. For the bare and the passivated defect that search had two rounds, whose starts and forms are counted together, repeats included. The second had more and other distortions, and handed up to twice as many forms to r²SCAN. HSE06 relaxed the lowest of them, and further starts. Each charge's lowest state was then solved again with a free spin and a search for lower electronic states. A charge counts only if it stays at the defect, and its periodic images are removed by this study's own solution of Komsa and Pasquarello's model for layered dielectrics. The single points are only of the charges that HSE06 holds. So small a cell can't show a shallow level. A layer's band edges are calculated apart, in the same functional on a k-mesh, and lined up by the potential at its inner atoms. They are the bulk material's, and lack a thin layer's confinement, though a monolayer's are those of the lone sheet. A crystal's have r²SCAN's shift from spin–orbit coupling, which nothing else has, and a glass's lie in the tails of its bands. No energy has vibrations or temperature.", "known_errors": "Against 10 measured activation energies of H₂'s reaction with dangling bonds and of the H's loss, with zero-point terms, HSE06 was 0.35 eV off on average (16% of their size). That missed our marks, but beat predicting no change between like cases. The others' mean misses were: HISS 0.36 eV (17%), r²SCAN 0.39 eV (18%). At the Si and Ge of a channel, its barriers counted from H₂ in the gas were on average 0.33 eV too low (21%), and its energies to free an H atom 0.48 eV too high (18%). Some of the measured barriers count from H₂ dissolved in the oxide, which could move that first error by 0.1 eV (6%) either way. Those are all in Si, SiGe, SiC or SiO₂, and no other material's, passivant's or step's energy was checked. r²SCAN's anharmonic X–H stretches were on average 2.6% from 12 measured ones, some of them on free surfaces. That failed our check, as it did no better between like cases than predicting no change. Against 10 measured levels of dangling bonds at Si and SiC under SiO₂, HSE06 was 0.58 eV off on average (28% of the gap). That failed our check, as it did no better between like cases than predicting no change. On Si its +1/0 levels were on average 0.31 eV too low (28%), and its 0/−1 levels 0.13 eV too high (12%). On SiC those of a C adatom over a second-layer C, which may not be the measured centre, were 2.01 eV too high (62%). On the hollow site, which was tried afterwards, its +1/0 level was 0.43 eV too low (13%), and its 0/−1 level 0.92 eV too high (28%). Against 46 measured levels of main-group defects in bulk crystals, placed in the middle of such stacks' channels, HSE06 gave a value for 43, and was 0.13 eV off on average (7% of the gap). That missed our marks, but beat predicting no change between like cases. Against 24 measured levels of transition metals placed likewise, HSE06 was 0.18 eV off on average (13% of the gap). That passed our check. Against 9 measured levels in insulators, which are less surely assigned, HSE06 gave a value for 7, and was 0.54 eV off on average (8% of the insulator's calculated gap), mostly too low. That missed our marks, but beat predicting no change between like cases. Against 36 measured valence offsets at insulators, HSE06 was 0.73 eV off on average (36% of their size), mostly too low. That missed our marks, but beat predicting no change between like cases. HSE06's isotropic hyperfine couplings were a median of 22% from 9 measured ones. That missed our marks, but beat predicting no change between like cases. This stack's HSE06 barrier for holes from Al₀.₂₅Ga₀.₇₅N into amorphous Al₂O₃, at its (0001) face, is 0.77 eV (77%) under the median of 2 laboratories' measurements. This stack's HSE06 barrier for electrons from Al₀.₂₅Ga₀.₇₅N into amorphous Al₂O₃, at its (0001) face, is 0.64 eV (30%) under one laboratory's measurement. A 4×4 k-mesh moved r²SCAN's formation energies of seven defects by up to 0.03 eV (about 1%) in a stack on Si that is 12 Å wide, and a Si vacancy's by 0.18 eV (about 5%) in one of 11 Å. The search for forms had one round unless the method says two, and it can miss a lower one, above all in a glass. After one round, a harder search put some charge over 0.1 eV lower in r²SCAN in 18 of 70 random defects, by 0.55 eV on average (19% of those formation energies) and up to 1.3. After two, a third round did so in 8 of 50 others, by 0.47 eV on average (23% of those formation energies) and up to 1.0. A state with fewer than two unpaired electrons had our DFT code's light search for lower electronic states, and its standard one lowered none of 180 such states. In 139 defects, VASP's r²SCAN levels on the same structures differed by 0.02 eV on average (0.8% of the first layer's HSE06 gap). In 73 cases drawn at random, a wider search from another seed found a passivated form over 0.1 eV lower in r²SCAN for 21, by up to 3.44 eV (74% of its binding energy). In 69 cases, VASP's r²SCAN binding energy on the same structures differed by 0.03 eV on average (0.5%).", "notes": ["In HSE06's charge +1 the passivant is beyond a covalent bond's length from every atom of the stack.", "The lone interstitial: In HSE06's charge +1 it brings the new bonds Ga46–H286 and N61–H286. In HSE06's charge −1 it brings the new bonds Al47–H286, Ga48–H286 and Ga52–H286.", "Bare: At a level outside the gap of Al₀.₂₅Ga₀.₇₅N, one of the two charges would in time give its carrier to those bands. It stays at the defect here, since this thin cell's gap is wider or its own atoms hold it."], "conventions": "Edges, levels and orbitals count from each functional's own valence edge of Al₀.₂₅Ga₀.₇₅N, where that layer comes nearest to the bare defect, though a lone interstitial inside that layer counts from the edge at its own place. A built-in field makes that edge vary with depth, which moves any energy that changes the charge. A binding energy is what it takes to remove the passivant, and a reaction energy is negative where passivation gives energy off. An energy at an edge or at mid-gap has the Fermi level there in Al₀.₂₅Ga₀.₇₅N, and each defect in its lowest held charge. Atoms keep their numbers in the clean stack, added ones follow those, and z runs across the layers. Each near atom is at its periodic image nearest the defect, so a bond may cross the cell's edge. An IAO charge is an atom's charge in our DFT code's intrinsic atomic orbitals.", "band_edges_eV": {"HSE06": {"Al₀.₂₅Ga₀.₇₅N": {"valence": 0.0, "conduction": 3.71}, "amorphous Al₂O₃": {"valence": -0.21, "conduction": 5.22}}, "HISS": {"Al₀.₂₅Ga₀.₇₅N": {"valence": 0.0, "conduction": 4.6}, "amorphous Al₂O₃": {"valence": -0.44, "conduction": 6.07}}, "TASK": {"Al₀.₂₅Ga₀.₇₅N": {"valence": 0.0, "conduction": 3.67}, "amorphous Al₂O₃": {"valence": -0.06, "conduction": 6.06}}, "r²SCAN": {"Al₀.₂₅Ga₀.₇₅N": {"valence": 0.0, "conduction": 2.89}, "amorphous Al₂O₃": {"valence": 0.04, "conduction": 4.41}}, "G₀W₀ from HSE06, in the bulk crystal, on HSE06's scale, with no like correction to the defect's levels": {"known_error": "G₀W₀'s edges aren't shown to be better than the hybrids'. It has no vertex terms or vibrations, its gap of Si is 1.41 eV, or 26% over the 1.12 measured at room temperature, and a start from r²SCAN made seven crystals' gaps 6 to 15% narrower.", "Al₀.₂₅Ga₀.₇₅N": {"valence": -0.83, "conduction": 3.65}}}, "binding_energy_eV": {"against a free H atom": {"with both in charge +1": {"HSE06": -0.6, "HISS": -0.74, "r²SCAN": -0.44}, "with both in charge 0": {"HSE06": 2.27, "HISS": 2.38}, "at the valence edge": {"HSE06": 2.82, "HISS": 3.24, "r²SCAN": 2.3}, "at mid-gap": {"HSE06": 0.96, "HISS": 0.95, "r²SCAN": 0.85}, "at the conduction edge": {"HSE06": 1.99, "HISS": 1.81, "r²SCAN": 1.84}}, "against interstitial H, as found at one place 5.0 Å into the Al₀.₂₅Ga₀.₇₅N": {"at the valence edge, where HSE06 gives that the charge +1": {"HSE06": -0.22, "r²SCAN": -0.22}, "at mid-gap, where HSE06 gives that the charge +1": {"HSE06": -0.22, "r²SCAN": -0.22}, "at the conduction edge, where HSE06 gives that the charge −1": {"HSE06": 1.02, "r²SCAN": 1.03}}}, "reaction_energy_at_mid-gap_eV": {"exchanging atoms with H₂ molecules": {"HSE06": 1.3, "HISS": 1.32, "r²SCAN": 1.48}}, "effect on the gap of Al₀.₂₅Ga₀.₇₅N": {"bare, it has the charge +1 across the gap, as a fixed charge or an ionised donor; with the passivant, it has a deep level in the gap": ["HSE06", "r²SCAN"], "bare, it has a deep level in the gap; with the passivant, it has a deep level in the gap": ["HISS", "TASK"]}, "lowest_held_charges_as_the_Fermi_level_rises_through_that_gap": {"bare": {"HSE06": ["+1"], "HISS": ["+1", "−1"], "TASK": ["+1", "−1"], "r²SCAN": ["+1"]}, "passivated": {"HSE06": ["+2", "0"], "HISS": ["+2", "0"], "TASK": ["+2", "0"], "r²SCAN": ["+2", "0"]}}, "charge_transition_levels_eV": {"bare": {"+1/0, which are never the lowest together in HSE06": {"HSE06": 4.0, "HISS": 4.59, "TASK": 3.91}, "+1/−1": {"HSE06": 3.76, "HISS": 4.3, "TASK": 3.59}, "0/−1, which are never the lowest together in HSE06": {"HSE06": 3.53, "HISS": 4.02, "TASK": 3.26}}, "passivated": {"+2/+1, which are never the lowest together in HSE06": {"HSE06": 3.42, "HISS": 3.98, "TASK": 3.03, "r²SCAN": 2.74}, "+2/0": {"HSE06": 2.27, "HISS": 2.72, "TASK": 1.81, "r²SCAN": 1.67}, "+1/0, which are never the lowest together in HSE06": {"HSE06": 1.12, "HISS": 1.47, "TASK": 0.6, "r²SCAN": 0.61}}}, "agreement_of_the_functionals": {"spread_of_the_binding_energy_at_mid-gap": "0.11 eV, or 11% of HSE06's binding energy", "all_give_the_reaction_with_the_elements_one_sign": true}, "bare_at_mid-gap_in_HSE06": [{"charge": "+1", "net_spin_moment_mu_B": 0, "atoms": [{"atom": "O286", "bonds_angstrom": {"Al108": 1.916, "Al106": 1.937, "Ga107": 2.087, "Ga77": 2.156}, "bond_angles_degrees": [104.3, 107.3, 109.4, 109.5, 109.9, 115.7], "iao_charge": -0.77}], "new_bonds_angstrom": {"Ga77–O286": 2.16, "Al106–O286": 1.94, "Ga107–O286": 2.09, "Al108–O286": 1.92}, "largest_move_of_a_host_atom_angstrom": {"within 5 Å": 0.15, "beyond": 0.03}, "included_correction_for_periodic_images_eV": 0.12}], "passivated_in_HSE06": [{"charge": "+2", "net_spin_moment_mu_B": 0, "atoms": [{"atom": "O286", "bonds_angstrom": {"Al106": 1.921, "Al108": 1.924, "Ga107": 2.103, "Ga77": 2.159}, "bond_angles_degrees": [104.3, 107.4, 109.4, 109.6, 112.5, 113.3], "iao_charge": -0.77}, {"atom": "H287", "bonds_angstrom": {"N91": 1.008}, "iao_charge": 0.24}, {"atom": "Ga76", "bonds_angstrom": {"N75": 1.873, "N65": 1.891, "N61": 1.9}, "bond_angles_degrees": [118.0, 120.4, 121.3], "iao_charge": 0.87, "iao_charge_in_the_clean_stack": 0.85}, {"atom": "N91", "bonds_angstrom": {"H287": 1.008, "Al106": 1.88, "Ga110": 1.976, "Ga120": 1.992}, "bond_angles_degrees": [96.3, 102.9, 111.7, 111.8, 112.3, 120.3], "iao_charge": -0.85, "iao_charge_in_the_clean_stack": -0.91}], "new_bonds_angstrom": {"Ga77–O286": 2.16, "N91–H287": 1.01, "Al106–O286": 1.92, "Ga107–O286": 2.1, "Al108–O286": 1.92}, "broken_bonds_angstrom": {"Ga76–N91": 2.93}, "largest_move_of_a_host_atom_angstrom": {"within 5 Å": 0.74, "beyond": 0.05}, "included_correction_for_periodic_images_eV": 0.4, "near_atoms_angstrom": {"O286": [0.17, 0.69, -0.44], "Al106": [-1.55, 0.19, 0.25], "Ga107": [1.61, -0.72, 0.16], "N91": [-1.86, -1.6, -0.25], "Al108": [0.72, 2.45, 0.1], "H287": [-1.65, -1.59, -1.24], "N121": [-1.55, 0.14, 2.14], "N122": [1.5, -0.67, 2.08], "Ga77": [0.24, 0.63, -2.6], "N98": [1.13, -2.42, -0.58], "Ga137": [0.23, 0.68, 2.73], "Ga110": [-0.56, -3.01, 0.23], "N103": [-2.82, 1.34, -0.54], "N61": [-1.55, 0.18, -3.13], "N93": [-0.61, 3.65, -0.48], "N125": [-0.55, -3.01, 2.16], "N96": [2.4, 2.92, -0.58], "Ga136": [-1.92, -1.76, 2.83], "Al143": [1.15, -2.44, 2.75], "N63": [0.67, 2.41, -3.1], "Ga76": [-2.0, -1.67, -3.18], "N65": [-0.59, -2.93, -3.11], "Ga120": [-3.73, -2.16, 0.12], "N75": [-3.79, -2.21, -3.13]}}, {"charge": "+1", "net_spin_moment_mu_B": 1, "atoms": [{"atom": "O286", "bonds_angstrom": {"Al108": 1.897, "Al106": 1.959, "Ga77": 2.111, "Ga107": 2.115}, "bond_angles_degrees": [104.8, 105.8, 109.5, 110.0, 110.1, 116.0], "iao_charge": -0.77}, {"atom": "H287", "bonds_angstrom": {}, "iao_charge": 0.04}], "new_bonds_angstrom": {"Ga77–O286": 2.11, "Al106–O286": 1.96, "Ga107–O286": 2.12, "Al108–O286": 1.9}, "largest_move_of_a_host_atom_angstrom": {"within 5 Å": 0.15, "beyond": 0.04}, "hirshfeld_spins": {"H287": 0.34, "N122": 0.09, "N121": 0.09, "N91": 0.07}, "hyperfine_couplings_MHz": [{"atom": "H287", "isotope": "H-1", "isotropic": 1128.0, "principal_values": [1123.6, 1126.9, 1133.6]}, {"atom": "Ga107", "isotope": "Ga-69", "isotropic": -124.1, "principal_values": [-130.3, -127.8, -114.1]}, {"atom": "Al106", "isotope": "Al-27", "isotropic": -32.8, "principal_values": [-35.8, -34.8, -27.9]}, {"atom": "N122", "isotope": "N-14", "isotropic": 20.1, "principal_values": [15.0, 15.0, 30.4]}], "localised_orbitals": [{"eV": -0.28, "spin": "up", "filling": 1.0, "share_on_the_near_atoms": 0.72, "largest_shares": {"H287": 0.29, "N122": 0.1, "N121": 0.09, "N91": 0.08}}, {"eV": 2.29, "spin": "down", "filling": 0.0, "share_on_the_near_atoms": 0.83, "largest_shares": {"H287": 0.43, "N122": 0.08, "N121": 0.07}}], "included_correction_for_periodic_images_eV": 0.11}, {"charge": "0", "net_spin_moment_mu_B": 0, "atoms": [{"atom": "O286", "bonds_angstrom": {"Al108": 1.818, "Ga77": 1.966, "Al106": 1.972}, "bond_angles_degrees": [113.1, 117.9, 118.5], "iao_charge": -0.81}, {"atom": "H287", "bonds_angstrom": {"Ga107": 1.667, "Al106": 1.718}, "bond_angles_degrees": [130.3], "iao_charge": -0.24}], "new_bonds_angstrom": {"Ga77–O286": 1.97, "Al106–O286": 1.97, "Al106–H287": 1.72, "Ga107–H287": 1.67, "Al108–O286": 1.82}, "largest_move_of_a_host_atom_angstrom": {"within 5 Å": 0.19, "beyond": 0.06}, "localised_orbitals": [{"eV": 0.41, "spin": "both", "filling": 1.0, "share_on_the_near_atoms": 0.81, "largest_shares": {"H287": 0.3, "N122": 0.1, "N91": 0.09, "N98": 0.09}}], "included_correction_for_periodic_images_eV": 0.0}], "hydrogen's_vibrations_in_r²SCAN": {"charge": "+2", "stretches_with_only_that_bond's_atoms_moving_per_cm": [{"bond": "N91–H287", "length_angstrom": 1.011, "with_H": {"harmonic": 3533, "anharmonic_fundamental": 3393}, "with_D": {"harmonic": 2581, "anharmonic_fundamental": 2506}}], "harmonic_modes_of_its_H_with_all_other_atoms_held_per_cm": [632, 706, 3437], "their_zero_point_energy_eV": {"H": 0.296, "D": 0.209}}, "higher_forms_with_the_passivant": {"charge +2": {"r²SCAN": [{"eV_higher": 0.21, "net_spin_moment_mu_B": 0, "new_bonds_angstrom": {"Ga77–O286": 2.19, "N91–H287": 1.02, "Al106–O286": 1.88, "Ga107–O286": 2.08, "Al108–O286": 1.9, "Ga120–H287": 1.88}, "broken_bonds_angstrom": {"N91–Ga120": 2.69}}, {"eV_higher": 0.24, "net_spin_moment_mu_B": 0, "new_bonds_angstrom": {"Ga77–O286": 2.21, "Al106–O286": 1.93, "Ga107–O286": 2.09, "Al108–O286": 1.89, "N123–H287": 1.03}}, {"eV_higher": 0.29, "net_spin_moment_mu_B": 0, "new_bonds_angstrom": {"Ga77–O286": 2.2, "N103–H287": 1.02, "Al106–O286": 1.91, "Ga107–O286": 2.11, "Al108–O286": 1.91, "Ga118–H287": 1.91}, "broken_bonds_angstrom": {"N103–Ga118": 2.61}}]}, "charge +1": {"HSE06": [{"eV_higher": 0.04, "net_spin_moment_mu_B": 1, "new_bonds_angstrom": {"Ga77–O286": 2.27, "Al106–O286": 1.93, "Ga107–O286": 2.08, "Al108–O286": 1.88}}, {"eV_higher": 0.17, "net_spin_moment_mu_B": 1, "new_bonds_angstrom": {"N91–H287": 1.01, "Al106–O286": 1.81, "Ga107–O286": 2.01, "Al108–O286": 1.82}, "broken_bonds_angstrom": {"Ga76–N91": 2.88}}], "r²SCAN": [{"eV_higher": 0.04, "net_spin_moment_mu_B": 1, "new_bonds_angstrom": {"Ga77–O286": 2.27, "Ga77–H287": 1.92, "Al106–O286": 1.92, "Ga107–O286": 2.08, "Al108–O286": 1.87}}, {"eV_higher": 0.11, "net_spin_moment_mu_B": 1, "new_bonds_angstrom": {"Ga77–O286": 2.17, "N91–H287": 1.06, "Al106–O286": 1.92, "Ga107–O286": 2.11, "Al108–O286": 1.91, "Ga110–H287": 1.78}, "broken_bonds_angstrom": {"N91–Ga110": 2.84}}]}, "charge 0": {"r²SCAN": [{"eV_higher": 0.07, "net_spin_moment_mu_B": 0, "new_bonds_angstrom": {"Ga77–H287": 1.57, "Al106–O286": 1.82, "Ga107–O286": 2.05, "Al108–O286": 1.78}}]}}, "run_times": ["r²SCAN relaxation in our DFT code, 27 runs (285 to 286 atoms): 55 to 366 s each on 16 vCPUs (AMD EPYC, Intel Xeon).", "search of the defect's forms with the learned potential PET-MAD, 6 runs (285 to 286 atoms): 148 to 661 s each on 16 vCPUs (AMD EPYC, Intel Xeon).", "r²SCAN single point with a search for lower states in our DFT code, 4 runs (285 to 286 atoms): 111 to 347 s each on 16 vCPUs (AMD EPYC, Intel Xeon).", "r²SCAN rough single points on the proposed forms in our DFT code, 18 runs (285 to 286 atoms): 76 to 323 s each on 16 vCPUs (AMD EPYC, AMD EPYC 9755, Intel Xeon, Intel Xeon 6975P-C, Intel Xeon Platinum 8259CL).", "r²SCAN relaxation in our DFT code, 30 runs (285 to 286 atoms): 10 to 22 s each on one H100.", "relaxations with a learned potential, and not DFT, 15 runs (285 to 286 atoms): 5 to 19 s each on one shared H100.", "r²SCAN single point with a search for lower states in our DFT code, 4 runs (285 to 286 atoms): 13 to 16 s each on one H100.", "HSE06 relaxation in our DFT code, 5 runs (285 to 286 atoms): 204 to 664 s each on 16 vCPUs (AMD EPYC, Intel Xeon).", "HSE06 single point with a search for lower states in our DFT code (285 atoms): 36 s on one H200.", "HSE06 relaxation in our DFT code, 12 runs (285 to 286 atoms): 14 to 41 s each on one H100.", "HSE06 single point with a search for lower states in our DFT code, 7 runs (285 to 286 atoms): 35 to 45 s each on one H100.", "HISS single point with a search for lower states in our DFT code, 6 runs (285 to 286 atoms): 51 to 69 s each on one H100.", "HISS single point with a search for lower states in our DFT code (285 atoms): 59 s on one H200.", "TASK single point with a search for lower states in our DFT code, 6 runs (285 to 286 atoms): 13 to 21 s each on one H100.", "TASK single point with a search for lower states in our DFT code (285 atoms): 141 s on 16 vCPUs (AMD EPYC).", "r²SCAN displacements of hydrogen in our DFT code (286 atoms): 1,253 s on 16 vCPUs (Intel Xeon Platinum 8259CL).", "HSE06 relaxation in our DFT code, 2 runs (286 atoms): 295 to 306 s each on 32 vCPUs (AMD EPYC).", "HSE06 single point with a search for lower states in our DFT code, 2 runs (286 atoms): 2,241 to 2,743 s each on 32 vCPUs (Intel Xeon)."]}